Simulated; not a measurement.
{"formula": "CdSO4·H2O", "space_group": "P2_1/c", "property": "point defect", "of": {"defect": "O vacancy", "site": ["O", "4e", 0.2771, 0.098, 0.235]}, "method": {"name": "r²SCAN supercell at one k-point, searched from several starting structures in PBEsol, corrected for its size, and set against HSE06's band edges", "program": "VASP 6.6.1, with our DFT code for the band edges and the permittivity, and pydefect 0.10.1 for the correction", "known_error": "Seven anion vacancies' levels were 0.6 eV from measured ones on average; formation energies were 0.5 eV off for Schottky and Frenkel pairs, nearly all in halides, and a like calculation of neutral oxygen vacancies was 0.8 eV off."}, "notes": ["Charges from +2 to 0 were calculated, in a supercell of 108 atoms whose images lie 10.6 Å apart. There, at one mean-value k-point, away from Γ, VASP relaxed ten defect structures with PBEsol, and then, with r²SCAN, the best at each charge that the defect held. A relaxation stops, often at its first step in the second functional, once it is predicted to gain under 4 meV more in the first or 8 meV in the second, and that gain is counted. One that runs out of steps may have up to 50 meV left. The size correction (after Kumagai and Oba) uses a static permittivity of 6.5 to 7.8 by axis. Of three sites it is on the one that is lowest at a charge of +2, by 0.14 and 0.66 eV in PBEsol. Its other charges were started only there, and on another site its levels may differ. Of the five sites that O has, only three were calculated.", "The remaining notes are on the crystal's structure and ground state.", "The gap in r²SCAN is typically 20 to 30% too narrow, by our tests."], "caution": "Some of these results are doubtful; see the notes after them.", "values": {"host_band_gap_eV": 5.62, "stable_charges": [2, 0], "further_charges_may_be_stable": true, "transition_levels": [{"charges": "+2/0", "above_valence_band_eV": 2.48, "below_conduction_band_eV": 3.14}], "formation_energy_with_fermi_level_at_valence_band_top_eV": {"+2": -2.87, "0": 2.09}, "formation_energy_with_fermi_level_in_mid_gap_eV": 2.09, "growth_for_these_energies": {"favours_the_defect": "most", "chemical_potentials_from_elements_at_0_K_eV": {"O": -1.87}, "in_equilibrium_with": ["H₂ gas at 1000 K and 1 bar", "solid CdSO₄ from the Materials Project"]}, "opposite_growth": {"chemical_potentials_from_elements_at_0_K_eV": {"O": -1.1}, "in_equilibrium_with": ["O₂ gas at 1000 K and 1 bar"], "adds_to_formation_energy_eV": 0.77}}, "structure": {"cell": {"a": 7.646, "b": 7.438, "c": 8.168, "beta": 122.5}, "sites": [["Cd", "4e", 0.2162, 0.2389, 0.4547], ["H", "4e", 0.2071, 0.5199, 0.6908], ["H", "4e", 0.4267, 0.0696, 0.3003], ["S", "4e", 0.2562, 0.6185, 0.2425], ["O", "4e", 0.1135, 0.7356, 0.6148], ["O", "4e", 0.1328, -0.0001, 0.7885], ["O", "4e", 0.2771, 0.098, 0.235], ["O", "4e", 0.3302, 0.5142, 0.1349], ["O", "4e", 0.4351, 0.6979, 0.4161]], "relaxed_in": "r²SCAN", "starting_structure": "a calculated one from the Materials Project"}, "ground_state": {"method": "r²SCAN", "program": "our DFT code", "energy_above_hull_meV_per_atom": 0, "magnetic_order": "none"}, "notes_on_the_results": {"notes": ["Aligned by the mean electrostatic potential, HSE06's valence-band top lies 0.81 eV below r²SCAN's, and its conduction-band bottom 0.42 eV above r²SCAN's, whose gap is 4.39 eV with the supercell's settings. Unless it is said below, a deep level stays put while those edges move, so its depth changes by that edge's shift.", "The level (+2/0) takes more than one electron at once (negative U), and there the charge +1 lies 1.16 eV higher with its electron self-trapped (and its self-interaction taken out).", "At a charge of +2, one H atom nearby moves 2.0 Å away from the site, and then has 1 O at 1.01 Å, while one other H atom moves 1.5 Å away from the site. At a charge of 0, its 2 nearest H (at first 0.99 Å away) move about 0.6 Å inwards.", "No run was made at a negative charge, since the search stops where PBEsol shows no level of the defect's own for more electrons, so such a state isn't ruled out.", "These further numbers aren't settled. The distortion that traps the electron costs 2.37 eV, so that its light would peak at 1.27 eV.", "With the Fermi level at the valence-band top, the formation energy is 0.77 eV at a charge of +1. By these runs that charge is never stable.", "H₂ and O₂ are taken as no richer than at 1000 K and 1 bar, and all else is at 0 K. With the Fermi level less than 1.44 eV above the valence-band top its energy is below zero, so it would form until it had pushed the Fermi level back.", "Only the nearest neighbours are listed, so longer bonds may be left out. HSE06 often makes so wide a gap too narrow, by a few tenths of an eV or, in the widest, by over 2 eV, so levels may lie further from one edge or both than is given, and one just inside the true gap may be missed. The edges' error also passes into the formation energies of charged states, and of those with a shallow or localised carrier."]}, "run_times": {"this_property": ["Our DFT code, r²SCAN single point (36 atoms, 3×3×3 k-mesh): 8 s on 4 vCPUs (AMD EPYC).", "Our DFT code, HSE06 single point (36 atoms, 20 k-points): 95 s on 16 vCPUs (AMD EPYC).", "Our DFT code, r²SCAN single point with band energies (36 atoms, 48 k-points, bands at 4 k-points): 8 s on 16 vCPUs (AMD EPYC).", "Our DFT code, r²SCAN DFPT Γ-point phonons, permittivity and Born charges with their ground state (36 atoms, 3×3×3 k-mesh, further k-points of its own for the field's response): 82 s on 16 vCPUs (AMD EPYC).", "pydefect, finite-size charge corrections, 13 runs: 2 to 7 s each on 4 vCPUs, summing to 41 s.", "Its runs, timed or not, include those on the perfect crystal, and any on an element, but not those behind its hull of competing phases."]}}